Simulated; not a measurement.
{"formula": "CaRh3C", "space_group": "Pm-3m", "property": "relaxed structure and formation energy", "method": {"name": "r²SCAN", "program": "dft", "known_error": "On alloys and other crystals with few anions or none in our tests, it missed measured formation enthalpies by 0.05 eV per atom and volumes by 1.5% on average. Its competing phases and elements may have used any of our builds. Put on one zero, their energies agreed within 0.13 meV per atom in nine of ten, but about one magnetic run in fifty ended in another state."}, "notes": ["A learned potential took the relaxation's first steps, and DFT finished it. No distortion of lower symmetry was looked for, except any that an order of spins or orbitals brings, so the crystal may be unstable against one.", "The hull is built from a list of measured and predicted phases of these elements, in the same method. Most of those were relaxed by a learned potential and then loosely by DFT, which in a few left the potential's cell as it was.", "In our tests the cohesive energies of 22 transition metals missed by 0.4 eV per atom on average, and a compound carries its elements' errors in proportion.", "The states at the Fermi level are averaged over about 0.1 eV.", "The formation energy is relative to fcc Ca, fcc Rh and graphite.", "Our list of phases has no other structure of this formula, so none was compared."], "caution": "Some of these results are doubtful; see the notes after them.", "values": {"formation_energy_eV_per_atom": -0.286, "energy_above_hull_meV_per_atom": 0, "cohesive_energy_eV_per_atom": 5.49, "band_gap_eV": 0.0, "states_at_fermi_level_per_eV_per_atom": 0.72, "unenhanced_sommerfeld_coefficient_mJ_per_K2_per_mol_of_atoms": 1.71, "density_g_per_cm3": 8.49, "volume_Å3_per_atom": 14.12, "magnetic_order": "ferromagnetic", "kind_of_order_is_decided_in_this_method": false, "net_moment_μB_per_formula_unit": 0.37, "dimensions_of_bonding": 3, "is_polar": false, "nearest_neighbours_Å": {"Rh–C": 2.07, "Ca–Rh": 2.92}, "neighbours": {"Ca": "12 Rh at 2.92 Å [cuboctahedron]", "Rh": "2 C at 2.07 Å (180° apart), 4 Ca at 2.92 Å and 8 Rh at 2.92 Å", "C": "6 Rh at 2.07 Å [CRh₆ octahedron]"}, "lowest_mixture_of_other_formulas": [{"formula": "CaRh2", "space_group": "P6_3/mmc", "share_of_atoms": 0.6, "formation_energy_eV_per_atom": -0.448, "structure_is_by_analogy": true}, {"formula": "C", "share_of_atoms": 0.2}, {"formula": "Rh", "share_of_atoms": 0.2}], "energy_above_that_mixture_meV_per_atom": -18}, "structure": {"cell": {"a": 4.133}, "sites": [["Ca", "1a", 0, 0, 0], ["Rh", "3c", 0, 0.5, 0.5], ["C", "1b", 0.5, 0.5, 0.5]], "relaxed_in": "r²SCAN", "before_relaxation": {"source": "a calculated one, made by putting other elements into a structure from the Materials Project or the Crystallography Open Database and relaxing it with the learned potential PET-OMat", "space_group": "Pm-3m", "cell": {"a": 4.155}, "sites": [["Ca", "1a", 0, 0, 0], ["Rh", "3c", 0, 0.5, 0.5], ["C", "1b", 0.5, 0.5, 0.5]]}}, "notes_on_the_results": {"notes": ["The relaxed crystal is itself among the listed phases, one from OQMD.", "The magnetic order is undecided, since the lowest states are too close to rank with confidence. DFT often gives a metal weak moments that the real one lacks, so this one's may not be real."]}, "run_times": {"relaxation_and_ground_state": ["r²SCAN single point, 10 runs: from 5 s (5 atoms, 686 k-points, light settings) to 24 s (10 atoms, 432 k-points, spin-polarised, light settings) on 4 vCPUs (AMD EPYC), summing to 1.7 min.", "r²SCAN relaxation (5 atoms, 9×9×9 k-mesh, 5 steps): 10 s on 4 vCPUs (AMD EPYC).", "r²SCAN single point with band energies (5 atoms, 1,372 k-points, bands at 118 k-points, spin-polarised): 17 s on 4 vCPUs (AMD EPYC).", "Together these used 8.7 vCPU-minutes."]}}